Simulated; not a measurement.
{"formula": "SrCaRu2Si4", "space_group": "Pm", "property": "plasma frequency and Fermi velocity", "method": {"name": "r²SCAN", "program": "The DFT code and BoltzTraP2 26.3.1", "known_error": "In our tests on 28 metals, its plasma frequencies missed the measured ones by 13% in the median and were mostly too high, most of all in the magnets Fe and FeSn, at 1.7 and 2.6 times the measured."}, "notes": ["BoltzTraP2 interpolated the bands from 396 irreducible k-points. The sums over the Fermi surface are at 300 K, without spin–orbit coupling. The plasma frequency is Drude's, unscreened. All electrons are taken to have one mean free path λ, which isn't calculated. Correlations that make electrons heavier are left out."], "structure": {"cell": {"a": 4.582, "b": 3.994, "c": 8.355, "beta": 102.56}, "sites": [["Sr", "1a", 0, 0, 0], ["Ca", "1b", 0.1582, 0.5, 0.3949], ["Ru", "1a", 0.6969, 0, 0.5796], ["Ru", "1b", 0.456, 0.5, 0.8048], ["Si", "1a", 0.2458, 0, 0.6822], ["Si", "1a", 0.6101, 0, 0.2886], ["Si", "1b", 0.5477, 0.5, 0.1068], ["Si", "1b", 0.9075, 0.5, 0.6997]], "relaxed_in": "r²SCAN", "starting_structure": "a calculated one from the Open Quantum Materials Database"}, "values": {"plasma_frequency_eV": 3.69, "rms_fermi_velocity_1e5_m_per_s": 5.09, "resistivity_times_mean_free_path_1e-16_ohm_m2": 19.2, "lowest_plasma_frequency_eV": 2.73, "highest_plasma_frequency_eV": 4.31, "resistivity_times_mean_free_path_along_best_axis_1e-16_ohm_m2": 14.9, "resistivity_times_mean_free_path_along_worst_axis_1e-16_ohm_m2": 32.3}, "ground_state": {"method": "r²SCAN", "program": "dft", "energy_above_hull_meV_per_atom": 11, "magnetic_order": "none"}, "notes_on_the_results": {"notes": ["The plasma frequency is 4.31 eV along b, 3.86 at 14° from the normal to the bc plane and 2.73 at 14° from c, with a root mean square of 3.69. On their own k-mesh, these sums have 0.38 states per eV and atom at the Fermi level.", "The resistivity times λ is 14.9 × 10⁻¹⁶ Ω m² along b, 17.1 at 20° from the normal to the bc plane and 32.3 at 5° from [10−1], with a harmonic mean of 19.2."]}, "run_times": {"this_property": ["r²SCAN single point with band energies, 3 runs (8 atoms, 320 k-points): from 11 s (bands at 148 k-points) to 16 s (bands at 320 k-points) on 16 vCPUs (AMD EPYC), summing to 41 s.", "BoltzTraP2, band interpolation and Boltzmann transport, 2 runs (8 atoms, 5 bands): 4 s (148 irreducible k-points) and 5 s (396 irreducible k-points) on 4 vCPUs (AMD EPYC).", "Together these used 12 vCPU-minutes."]}}